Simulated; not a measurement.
{"material": "amorphous SiO₂/largely crystalline HfO₂ with an oxide layer of 75% Al and 25% La", "family": "dipole layers between amorphous silica and largely crystalline hafnia", "design": {"dopant": "Al", "codopant": "La", "share": 25}, "added_cations_1e14_per_cm2": {"Al": 5.44, "La": 1.81}, "method": "Learned potentials made this structure. NEP89 quenched the two films, and PET-MAD relaxed them, and then, with every mass set to 25 u, melted the middle of the stack at 5000 K, held it at 3200 K for 4.5 ps, cooled it to 1400 K in 9 ps and then to 100 K, and relaxed it. r²SCAN at 500 eV (PAW, Γ point, dipole correction) then relaxed it for up to 12 steps, towards 0.12 eV/Å. Atoms tagged 0 stayed where the potentials put them, and those tagged 2 moved as one body. The undoped stacks' and crystalline oxides' values were calculated beforehand in the DFT code, with the same PAW files. A threshold shift is the vacuum step of a blank, which is the same stack with a layer of HfO₂, less this stack's.", "check_against_measurements": "This method missed its check: for six elements, differences between mean shifts were 0.32 V off, where 0.25 was allowed and predicting no change gives 0.44. That supports a large change's direction, and not its size. The other quantities are unchecked. Measured with Al alone, in other stacks: +40 mV for each 10¹⁴/cm² (Suarez-Segovia et al., IEEE Electron Device Letters), and +0.12 V for 0.56 nm of its oxide (Zheng et al., IEEE Transactions on Electron Devices, 2022).", "limits": "There is no silicon channel, gate metal or fixed charge, and the layer was put at the interface by hand. The potentials have no explicit long-range electrostatics. PET-MAD's energies favour large dipoles more than r²SCAN's do, so it probably exaggerates differences between layers. The slab's free faces can set its gap. The melt's height is fixed by an assumed volume for each oxide, which the added thickness mostly repeats.", "note": "This is one small glass. Its step scatters from glass to glass by 0.6 to 1.2 V, depending on the layer, so only the mean of many is a prediction. A state's shares are as the DFT code divides it among the atoms, and another division would give other shares.", "zero_of_the_shifts": "The blank only adds HfO₂ to HfO₂, which should shift nothing, yet its vacuum step lies 0.26 ± 0.05 V from that of the stack with no layer, for an unknown cause. So the zero of these shifts is unsure by about that much, and those from the blank were mostly more negative than the measured ones. This layer's mean shift is negative from the blank and positive from the stack with no layer, so the calculation doesn't show which way it moves a threshold.", "threshold_shift_of_all_cells_V": {"mean": -0.22, "standard_error": 0.081, "cells": 126, "mean_from_the_stack_with_no_layer": 0.052}, "r2SCAN": {"vacuum_step_hafnia_less_silica_eV": -0.884, "slab_gap_eV": 4.002, "highest_filled_state_shares": {"O": 0.96, "Si": 0.0, "Hf": 0.04, "La": 0.0, "Al": 0.0}, "lowest_empty_state_shares": {"O": 0.29, "Si": 0.01, "Hf": 0.12, "La": 0.58, "Al": 0.01}, "threshold_shift_V": -0.0, "largest_force_left_eV_per_angstrom": 1.158, "dopants": {"Al": {"effective_coordination_number": 4.01, "oxygen_bond_angstrom": 1.79, "share_of_its_oxygens_on_Si": 0.26, "share_of_its_oxygens_on_Hf": 0.58}, "La": {"effective_coordination_number": 4.27, "oxygen_bond_angstrom": 2.375, "share_of_its_oxygens_on_Si": 0.25, "share_of_its_oxygens_on_Hf": 0.5}}, "Si_O_Si_bridges": 44, "oxygens_on_one_Si": 8, "O_O_bonds": 0}, "structure_from_the_learned_potentials": {"cell_angstrom": [10.5, 10.5, 29.0], "elements": "O Si O O O O Si O O O Si O O Si O O Si Si Si O O Si O O O Si Si O Si O O O Si O O Si Si O O Si O Si O Si O O O O Si Si O O Si O O Si O O Si O O O O O O O Si O O O Si O O O Hf O O O O O Hf O O Hf O O Hf O O O Hf O O O Hf O O O Hf O Hf O O O O O O O O O O O Hf O O Hf Hf Hf O O Hf O O Hf Hf Hf Hf Hf Hf Hf O O O Hf Hf Hf O O O O O O Hf O La Al Al O O O O O O Al La O O Al O O Al Al O O", "tags": "01001000101100110111010010110011010010011000100000010010000101110110111111221222111211221221211221211122211212222211212222212122211111112111121211111111111111111111", "positions_angstrom": [[7.891, 5.193, 6.568], [10.405, 3.74, 13.421], [6.822, 0.282, 8.297], [1.609, 0.13, 8.248], [2.166, 1.226, 10.32], [0.536, 1.276, 6.126], [8.693, 3.921, 7.232], [8.406, 7.182, 8.269], [2.847, 9.649, 11.791], [0.491, 7.145, 8.161], [9.471, 2.993, 9.647], [8.037, 2.268, 10.122], [2.058, 3.404, 5.618], [9.74, 7.282, 9.207], [6.875, 4.684, 11.004], [6.85, 8.747, 10.191], [4.563, 2.6, 8.506], [2.391, 8.108, 11.616], [0.703, 5.089, 10.851], [6.156, 2.399, 12.207], [5.439, 8.671, 8.001], [9.84, 8.646, 11.675], [3.94, 5.146, 5.479], [1.858, 6.798, 5.888], [2.084, 5.301, 10.029], [4.308, 0.776, 6.177], [5.531, 5.498, 11.283], [9.843, 9.98, 12.58], [6.03, 9.64, 9.151], [7.02, 7.79, 6.095], [7.837, 0.959, 14.281], [3.837, 1.524, 12.164], [7.302, 1.797, 8.563], [10.058, 6.114, 10.322], [4.41, 7.724, 5.733], [0.564, 7.515, 6.565], [6.89, 8.214, 11.757], [9.622, 7.086, 5.937], [4.414, 2.258, 5.429], [4.696, 2.804, 11.644], [0.842, 4.846, 12.489], [1.221, 1.483, 9.05], [6.127, 2.892, 8.604], [3.434, 6.524, 6.215], [5.963, 6.887, 11.993], [3.928, 3.719, 7.552], [5.436, 10.142, 5.82], [4.317, 1.161, 7.769], [8.194, 6.815, 6.688], [3.628, 3.622, 5.963], [8.135, 2.38, 7.279], [3.09, 7.073, 12.601], [0.884, 2.815, 6.547], [3.536, 6.479, 7.825], [10.106, 1.576, 9.166], [1.424, 10.497, 6.626], [8.848, 4.271, 8.792], [2.868, 0.084, 5.89], [5.616, 8.594, 6.384], [0.152, 3.578, 10.521], [0.703, 9.109, 6.307], [6.323, 9.415, 12.617], [4.509, 4.401, 12.147], [4.764, 10.41, 10.051], [10.112, 3.799, 6.458], [4.211, 2.821, 10.068], [3.234, 6.336, 9.422], [1.507, 2.741, 8.063], [4.672, 5.839, 9.966], [9.759, 8.692, 10.022], [3.455, 0.408, 10.996], [2.778, 7.758, 10.056], [3.248, 6.126, 19.706], [6.364, 8.886, 19.612], [10.064, 0.73, 22.042], [8.317, 10.114, 21.755], [6.48, 1.074, 19.95], [6.565, 9.792, 23.567], [8.315, 7.39, 21.563], [8.312, 2.14, 21.555], [6.605, 5.061, 18.274], [6.473, 6.136, 19.86], [0.568, 2.296, 13.791], [4.813, 8.644, 23.144], [4.935, 3.774, 17.779], [10.172, 1.049, 16.003], [1.313, 8.646, 23.147], [1.313, 4.868, 21.757], [4.793, 0.959, 17.871], [4.813, 10.115, 21.752], [8.313, 3.391, 23.141], [10.144, 3.808, 19.709], [8.314, 4.865, 21.755], [8.446, 4.256, 17.968], [6.65, 10.295, 18.366], [3.065, 2.099, 23.511], [3.068, 7.35, 23.52], [6.566, 3.524, 19.638], [6.564, 5.979, 22.046], [3.013, 1.086, 19.898], [9.956, 0.187, 17.835], [2.368, 6.292, 16.552], [4.811, 4.867, 21.756], [6.56, 7.351, 23.515], [6.563, 2.099, 23.509], [3.531, 8.905, 19.247], [0.098, 4.369, 14.947], [4.81, 7.392, 21.56], [2.938, 9.317, 16.471], [4.811, 2.141, 21.555], [10.06, 2.098, 23.514], [1.313, 10.116, 21.754], [3.063, 0.73, 22.04], [1.31, 7.394, 21.565], [1.393, 1.414, 17.768], [8.369, 2.622, 19.512], [8.315, 8.644, 23.146], [3.179, 5.096, 18.049], [3.062, 9.792, 23.567], [1.31, 2.143, 21.557], [4.812, 3.391, 23.141], [10.065, 9.79, 23.57], [10.061, 7.348, 23.523], [1.04, 7.83, 16.947], [10.063, 5.981, 22.049], [1.304, 2.555, 19.47], [1.312, 3.394, 23.143], [6.565, 0.728, 22.039], [3.062, 5.982, 22.048], [9.437, 10.311, 14.497], [8.425, 9.306, 17.654], [10.402, 6.54, 17.921], [10.427, 8.824, 15.684], [2.82, 10.334, 18.219], [4.9, 7.56, 19.507], [4.804, 2.355, 19.44], [6.563, 4.54, 23.569], [4.899, 6.32, 17.694], [0.944, 9.349, 18.3], [10.082, 1.127, 19.725], [1.1, 3.982, 17.634], [10.063, 4.539, 23.571], [0.968, 2.711, 15.814], [3.061, 4.54, 23.571], [5.01, 2.472, 15.638], [6.638, 10.202, 14.098], [4.522, 9.121, 15.731], [5.097, 4.825, 15.237], [7.818, 9.027, 14.913], [8.961, 3.598, 12.699], [4.627, 7.527, 15.022], [5.909, 8.98, 16.914], [3.048, 3.536, 19.433], [7.551, 3.289, 11.762], [3.036, 5.616, 14.201], [8.154, 1.326, 17.998], [0.789, 7.94, 11.949], [7.556, 8.275, 16.477], [8.46, 7.836, 12.067], [7.17, 6.547, 16.581], [10.12, 4.86, 18.185], [5.504, 6.375, 15.946], [2.879, 3.021, 15.499], [5.133, 0.076, 14.927]]}, "structure_after_r2SCAN": {"cell_angstrom": [10.5, 10.5, 29.0], "elements": "O Si O O O O Si O O O Si O O Si O O Si Si Si O O Si O O O Si Si O Si O O O Si O O Si Si O O Si O Si O Si O O O O Si Si O O Si O O Si O O Si O O O O O O O Si O O O Si O O O Hf O O O O O Hf O O Hf O O Hf O O O Hf O O O Hf O O O Hf O Hf O O O O O O O O O O O Hf O O Hf Hf Hf O O Hf O O Hf Hf Hf Hf Hf Hf Hf O O O Hf Hf Hf O O O O O O Hf O La Al Al O O O O O O Al La O O Al O O Al Al O O", "tags": "01001000101100110111010010110011010010011000100000010010000101110110111111221222111211221221211221211122211212222211212222212122211111112111121211111111111111111111", "positions_angstrom": [[7.891, 5.193, 6.568], [10.358, 4.05, 13.234], [6.822, 0.282, 8.297], [1.609, 0.13, 8.248], [2.165, 1.248, 10.305], [0.536, 1.276, 6.126], [8.693, 3.921, 7.232], [8.406, 7.182, 8.269], [2.848, 9.697, 11.759], [0.491, 7.145, 8.161], [9.458, 2.988, 9.649], [8.037, 2.247, 10.102], [2.058, 3.404, 5.618], [9.74, 7.282, 9.207], [6.787, 4.542, 11.158], [6.846, 8.735, 10.177], [4.563, 2.6, 8.506], [2.372, 8.188, 11.494], [0.744, 5.105, 10.708], [6.055, 2.286, 12.129], [5.439, 8.671, 8.001], [9.873, 8.822, 11.604], [3.94, 5.146, 5.479], [1.858, 6.798, 5.888], [2.11, 5.32, 9.897], [4.308, 0.776, 6.177], [5.561, 5.523, 11.393], [9.984, 10.281, 12.24], [6.03, 9.64, 9.151], [7.02, 7.79, 6.095], [8.062, 1.698, 13.19], [3.736, 1.59, 12.137], [7.302, 1.797, 8.563], [10.059, 6.13, 10.311], [4.41, 7.724, 5.733], [0.564, 7.515, 6.565], [6.908, 8.347, 11.786], [9.622, 7.086, 5.937], [4.414, 2.258, 5.429], [4.63, 2.849, 11.622], [0.965, 4.956, 12.333], [1.221, 1.483, 9.05], [6.127, 2.892, 8.604], [3.434, 6.524, 6.215], [6.089, 6.938, 12.053], [3.928, 3.719, 7.552], [5.436, 10.142, 5.82], [4.317, 1.161, 7.769], [8.194, 6.815, 6.688], [3.628, 3.622, 5.963], [8.135, 2.38, 7.279], [3.132, 7.108, 12.369], [0.884, 2.815, 6.547], [3.536, 6.479, 7.825], [10.11, 1.576, 9.168], [1.424, 10.497, 6.626], [8.848, 4.271, 8.792], [2.868, 0.084, 5.89], [5.616, 8.594, 6.384], [0.18, 3.588, 10.468], [0.703, 9.109, 6.307], [6.348, 9.65, 12.513], [4.478, 4.408, 12.232], [4.772, 10.445, 10.046], [10.112, 3.799, 6.458], [4.168, 2.878, 10.046], [3.28, 6.388, 9.418], [1.507, 2.741, 8.063], [4.688, 5.934, 10.078], [9.754, 8.714, 9.962], [3.456, 0.454, 10.975], [2.726, 7.831, 9.936], [3.17, 7.125, 19.446], [6.223, 9.93, 19.362], [9.966, 1.765, 21.738], [8.218, 11.149, 21.451], [6.409, 2.113, 19.642], [6.466, 10.827, 23.263], [8.217, 8.425, 21.259], [8.214, 3.176, 21.252], [6.501, 6.07, 17.933], [6.41, 7.154, 19.518], [0.381, 2.54, 13.667], [4.715, 9.68, 22.84], [4.819, 4.757, 17.528], [10.015, 1.71, 15.842], [1.215, 9.681, 22.844], [1.214, 5.903, 21.454], [4.75, 1.967, 17.572], [4.715, 11.15, 21.448], [8.215, 4.426, 22.838], [10.011, 4.774, 19.362], [8.216, 5.9, 21.452], [8.294, 5.159, 17.588], [6.557, 11.27, 18.067], [2.966, 3.134, 23.207], [2.97, 8.385, 23.216], [6.46, 4.558, 19.338], [6.465, 7.014, 21.742], [2.945, 2.06, 19.574], [9.806, 1.036, 17.693], [2.254, 7.186, 16.286], [4.713, 5.902, 21.452], [6.462, 8.386, 23.211], [6.464, 3.134, 23.205], [3.412, 9.801, 18.798], [0.077, 4.816, 14.682], [4.712, 8.427, 21.256], [3.038, 10.698, 16.012], [4.713, 3.176, 21.252], [9.962, 3.133, 23.21], [1.215, 11.151, 21.451], [2.965, 1.765, 21.736], [1.212, 8.429, 21.261], [1.255, 2.308, 17.556], [8.208, 3.593, 19.207], [8.217, 9.679, 22.842], [3.125, 6.094, 17.812], [2.964, 10.827, 23.264], [1.212, 3.178, 21.254], [4.714, 4.426, 22.837], [9.967, 10.826, 23.267], [9.963, 8.384, 23.22], [0.86, 8.658, 16.538], [9.965, 7.016, 21.745], [1.185, 3.532, 19.202], [1.214, 4.429, 22.84], [6.467, 1.763, 21.736], [2.964, 7.017, 21.744], [9.664, 11.184, 13.994], [8.34, 10.167, 17.424], [10.163, 7.403, 17.435], [10.552, 9.536, 15.028], [2.749, 11.291, 17.851], [4.833, 8.552, 19.208], [4.704, 3.351, 19.152], [6.464, 5.575, 23.265], [4.796, 7.307, 17.39], [0.874, 10.219, 17.813], [9.969, 2.085, 19.496], [0.952, 4.813, 17.287], [9.964, 5.574, 23.268], [0.913, 3.28, 15.727], [2.963, 5.575, 23.267], [4.916, 3.308, 15.393], [6.721, 11.098, 13.467], [4.569, 10.205, 15.32], [4.897, 5.73, 15.05], [7.892, 10.226, 14.65], [8.946, 4.05, 12.533], [4.537, 8.585, 14.727], [5.871, 10.031, 16.581], [2.912, 4.528, 19.142], [7.592, 3.098, 11.919], [2.699, 6.007, 14.117], [8.056, 2.262, 17.706], [0.787, 8.043, 11.92], [7.47, 9.299, 16.093], [8.504, 8.085, 12.128], [7.023, 7.567, 16.191], [9.97, 5.725, 17.784], [5.331, 7.363, 15.584], [2.756, 3.711, 15.191], [5.368, 1.095, 14.52]]}, "run_times": ["melt and quench of 2 cells with the learned potential PET-MAD, 64 runs (164 atoms): 3,128 to 5,920 s each on 4 vCPUs (AMD EPYC).", "r²SCAN relaxation, 128 runs (164 atoms): 128 to 1,549 s each on 16 vCPUs (AMD EPYC, Intel Xeon).", "HSE06 single point, 4 runs (164 atoms): 584 to 747 s each on 16 vCPUs (Intel Xeon)."]}